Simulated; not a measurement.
{"material": "amorphous Al₀.₆Zr₀.₄O₁.₇ on GaN", "family": "amorphous insulators on GaN and silicon carbide", "design": {"channel": "GaN", "host": "Al", "guest": "Zr", "share": 0.4, "nitrogen": 0}, "what": "one periodic stack of amorphous Al₀.₆Zr₀.₄O₁.₇ and GaN(0001), with two interfaces", "formula": "Al26Ga120Zr17H18N120O82", "method": "Quenched from the melt with the learned potential PET-MAD, and partly relaxed in r²SCAN with the channel's inner planes held. The barriers use this stack's line-up, HSE06 edges for the channel, and dielectric-dependent PBE0 edges for the vibrating glass. The channel is two mirrored halves, whose backs are capped with hydrogen and face each other across a gap.", "check_against_measurements": {"summary": "Barriers for holes were compared with 18 photoemission values from three groups, mostly of simple oxides on GaN. A change of insulator within one group's values was 0.63 eV off, against 1.03 eV for predicting no change, but among the metal oxides alone it was hardly better than predicting no change. Barriers for electrons failed the same check (1.6 eV off, no better than no change), and oxynitrides, the interface's own dipole and the other properties are unchecked.", "properties": {"barrier for holes": {"bar": "missed, with an error in a change of 0.63 eV, where 0.5 was allowed and predicting no change gives 1.03", "least_change_taken_as_resolved": "0.65 eV"}}, "failed": {"barrier for electrons": "an error in a change of 1.63 eV, against a bar of 0.50 and 1.60 for predicting no change"}}, "known_limit": "Against 12 measured cases on GaN and SiC, ten of this method's conduction edges were within about 0.8 eV, as often high as low. MgO's was about 3 eV too low, and that of an oxide of Al and Ti 1.5 eV too high. So a change in the barrier for electrons between insulators was no better than predicting none.", "caveats": ["By our own rule, a cell is partly crystallised if its cations' strongest Bragg peak is over half a perfect crystal's. Glassy ones have 0.15 to 0.4 of it, and some lie between.", "The hybrid's gaps of these glasses can miss those of real films by about 2 eV either way. Silica's is 9.9 eV against a measured 8.9 (Afanas'ev and Stesmans, 2000), and MgO's barriers on GaN are 2.3 eV for holes and 0.1 for electrons, against a measured 1.2 and 2.8 (Supardan and colleagues, 2019)."], "against_photoemission": "This very pair wasn't compared. In the check's Al₂O₃ on GaN, the insulator's conduction edge over the channel's valence edge is 0.13 eV above the median of 3 series of measurements (whose values span 0.8 eV), and the barrier for holes is within 0.1 eV of the median of 2 series of measurements (whose values span 0.8 eV). In the check's Al₀.₆₄Ti₀.₃₆O₁.₆₈ on GaN, the insulator's conduction edge over the channel's valence edge is 1.55 eV above one group's measured value, and the barrier for holes is 0.66 eV above one group's measured value. This design may miss by another amount.", "quench_ps": 13.8, "partly_crystallised": false, "strongest_bragg_peak_of_the_cations": 0.184, "barriers_ev": {"electrons": 2.115, "holes": 1.37}, "r2scan_gap_at_one_k_point_ev": 2.156, "largest_force_left_ev_angstrom": 0.093, "structure_from_learned_potential": {"lattice_angstrom": [[9.567, 5.524, 0.0], [-9.567, 5.524, 0.0], [0.0, 0.0, 45.836]], "sites_fractional": [["Ga", 0.9968, 0.5003, 0.6118], ["Ga", 0.1643, 0.8345, 0.609], ["Ga", 0.9937, 0.9973, 0.6112], ["Ga", 0.163, 0.3294, 0.6127], ["Ga", 0.3262, 0.6683, 0.6118], ["Ga", 0.3288, 0.1612, 0.6113], ["Ga", 0.4967, 0.4981, 0.6142], ["Ga", 0.6558, 0.824, 0.6119], ["Ga", 0.4997, 0.9987, 0.6111], ["Ga", 0.6622, 0.3252, 0.6102], ["Ga", 0.8312, 0.6646, 0.6108], ["Ga", 0.8312, 0.163, 0.6118], ["N", 0.1602, 0.6653, 0.5968], ["N", 0.3339, 0.9997, 0.5973], ["N", 0.1626, 0.1641, 0.5976], ["N", 0.3294, 0.4995, 0.5999], ["N", 0.4936, 0.8303, 0.597], ["N", 0.4958, 0.3305, 0.5989], ["N", 0.6616, 0.6602, 0.5981], ["N", 0.8254, 0.9936, 0.5987], ["N", 0.6671, 0.1628, 0.5968], ["N", 0.8285, 0.4949, 0.5974], ["N", 0.9958, 0.8331, 0.5971], ["N", 0.9982, 0.332, 0.5991], ["Ga", 0.1661, 0.6662, 0.5548], ["Ga", 0.3342, 0.0005, 0.5549], ["Ga", 0.1662, 0.1665, 0.5553], ["Ga", 0.3332, 0.5002, 0.5563], ["Ga", 0.4992, 0.833, 0.5552], ["Ga", 0.4995, 0.3335, 0.5558], ["Ga", 0.6656, 0.6654, 0.5557], ["Ga", 0.8319, 0.9988, 0.5557], ["Ga", 0.6669, 0.166, 0.5549], ["Ga", 0.8331, 0.4994, 0.5552], ["Ga", 0.9991, 0.8334, 0.5549], ["Ga", 1.0, 0.3333, 0.5558], ["N", 0.0, 0.5, 0.5415], ["N", 0.1667, 0.8333, 0.5415], ["N", 0.0, 0.0, 0.5415], ["N", 0.1667, 0.3333, 0.5415], ["N", 0.3333, 0.6667, 0.5415], ["N", 0.3333, 0.1667, 0.5415], ["N", 0.5, 0.5, 0.5415], ["N", 0.6667, 0.8333, 0.5415], ["N", 0.5, 0.0, 0.5415], ["N", 0.6667, 0.3333, 0.5415], ["N", 0.8333, 0.6667, 0.5415], ["N", 0.8333, 0.1667, 0.5415], ["Ga", 0.0, 0.5, 0.4988], ["Ga", 0.1667, 0.8333, 0.4988], ["Ga", 0.0, 0.0, 0.4988], ["Ga", 0.1667, 0.3333, 0.4988], ["Ga", 0.3333, 0.6667, 0.4988], ["Ga", 0.3333, 0.1667, 0.4988], ["Ga", 0.5, 0.5, 0.4988], ["Ga", 0.6667, 0.8333, 0.4988], ["Ga", 0.5, 0.0, 0.4988], ["Ga", 0.6667, 0.3333, 0.4988], ["Ga", 0.8333, 0.6667, 0.4988], ["Ga", 0.8333, 0.1667, 0.4988], ["N", 0.1667, 0.6667, 0.4848], ["N", 0.3333, 1.0, 0.4848], ["N", 0.1667, 0.1667, 0.4848], ["N", 0.3333, 0.5, 0.4848], ["N", 0.5, 0.8333, 0.4848], ["N", 0.5, 0.3333, 0.4848], ["N", 0.6667, 0.6667, 0.4848], ["N", 0.8333, 1.0, 0.4848], ["N", 0.6667, 0.1667, 0.4848], ["N", 0.8333, 0.5, 0.4848], ["N", 0.0, 0.8333, 0.4848], ["N", 1.0, 0.3333, 0.4848], ["Ga", 0.1667, 0.6667, 0.4421], ["Ga", 0.3333, 1.0, 0.4421], ["Ga", 0.1667, 0.1667, 0.4421], ["Ga", 0.3333, 0.5, 0.4421], ["Ga", 0.5, 0.8333, 0.4421], ["Ga", 0.5, 0.3333, 0.4421], ["Ga", 0.6667, 0.6667, 0.4421], ["Ga", 0.8333, 1.0, 0.4421], ["Ga", 0.6667, 0.1667, 0.4421], ["Ga", 0.8333, 0.5, 0.4421], ["Ga", 0.0, 0.8333, 0.4421], ["Ga", 1.0, 0.3333, 0.4421], ["N", 0.0, 0.5, 0.4282], ["N", 0.1667, 0.8333, 0.4282], ["N", 0.0, 0.0, 0.4282], ["N", 0.1667, 0.3333, 0.4282], ["N", 0.3333, 0.6667, 0.4282], ["N", 0.3333, 0.1667, 0.4282], ["N", 0.5, 0.5, 0.4282], ["N", 0.6667, 0.8333, 0.4282], ["N", 0.5, 0.0, 0.4282], ["N", 0.6667, 0.3333, 0.4282], ["N", 0.8333, 0.6667, 0.4282], ["N", 0.8333, 0.1667, 0.4282], ["Ga", 0.0, 0.5, 0.3855], ["Ga", 0.1667, 0.8333, 0.3855], ["Ga", 0.0, 0.0, 0.3855], ["Ga", 0.1667, 0.3333, 0.3855], ["Ga", 0.3333, 0.6667, 0.3855], ["Ga", 0.3333, 0.1667, 0.3855], ["Ga", 0.5, 0.5, 0.3855], ["Ga", 0.6667, 0.8333, 0.3855], ["Ga", 0.5, 0.0, 0.3855], ["Ga", 0.6667, 0.3333, 0.3855], ["Ga", 0.8333, 0.6667, 0.3855], ["Ga", 0.8333, 0.1667, 0.3855], ["N", 0.1667, 0.6667, 0.3715], ["N", 0.3333, 1.0, 0.3715], ["N", 0.1667, 0.1667, 0.3715], ["N", 0.3333, 0.5, 0.3715], ["N", 0.5, 0.8333, 0.3715], ["N", 0.5, 0.3333, 0.3715], ["N", 0.6667, 0.6667, 0.3715], ["N", 0.8333, 1.0, 0.3715], ["N", 0.6667, 0.1667, 0.3715], ["N", 0.8333, 0.5, 0.3715], ["N", 0.0, 0.8333, 0.3715], ["N", 1.0, 0.3333, 0.3715], ["H", 0.3333, 1.0, 0.3493], ["H", 0.1667, 0.1667, 0.3493], ["H", 0.3333, 0.5, 0.3493], ["H", 0.5, 0.8333, 0.3493], ["H", 0.6667, 0.6667, 0.3493], ["H", 0.6667, 0.1667, 0.3493], ["H", 0.8333, 0.5, 0.3493], ["H", 0.0, 0.8333, 0.3493], ["H", 1.0, 0.3333, 0.3493], ["Ga", 0.9964, 0.4943, 0.9966], ["Ga", 0.1674, 0.832, 0.0028], ["Ga", 0.0012, 0.9959, 0.0024], ["Ga", 0.166, 0.3323, 0.9983], ["Ga", 0.3306, 0.6659, 0.0009], ["Ga", 0.3345, 0.1645, 0.9965], ["Ga", 0.5023, 0.5038, 0.0007], ["Ga", 0.664, 0.8327, 0.0042], ["Ga", 0.5004, 0.0016, 0.0014], ["Ga", 0.6716, 0.3337, 0.9982], ["Ga", 0.8342, 0.6645, 0.0004], ["Ga", 0.8334, 0.163, 0.0018], ["N", 0.1614, 0.6602, 0.0138], ["N", 0.3346, 0.0038, 0.0146], ["N", 0.1712, 0.1684, 0.0127], ["N", 0.3317, 0.4987, 0.0135], ["N", 0.4956, 0.8323, 0.0153], ["N", 0.5005, 0.3326, 0.0113], ["N", 0.668, 0.6664, 0.0154], ["N", 0.8354, 0.998, 0.0153], ["N", 0.6671, 0.1665, 0.0146], ["N", 0.8338, 0.4982, 0.0136], ["N", 0.9994, 0.8286, 0.0155], ["N", 0.0015, 0.3312, 0.0136], ["Ga", 0.1651, 0.6646, 0.0564], ["Ga", 0.3339, 0.0016, 0.0568], ["Ga", 0.1687, 0.1681, 0.0559], ["Ga", 0.3328, 0.4996, 0.0563], ["Ga", 0.4986, 0.8331, 0.0574], ["Ga", 0.5001, 0.3325, 0.0554], ["Ga", 0.6672, 0.6661, 0.0573], ["Ga", 0.8342, 0.0005, 0.0575], ["Ga", 0.6667, 0.1671, 0.0568], ["Ga", 0.8339, 0.4995, 0.056], ["Ga", 0.9994, 0.8321, 0.0574], ["Ga", 0.001, 0.334, 0.056], ["N", 0.0, 0.5, 0.0706], ["N", 0.1667, 0.8333, 0.0706], ["N", 0.0, 0.0, 0.0706], ["N", 0.1667, 0.3333, 0.0706], ["N", 0.3333, 0.6667, 0.0706], ["N", 0.3333, 0.1667, 0.0706], ["N", 0.5, 0.5, 0.0706], ["N", 0.6667, 0.8333, 0.0706], ["N", 0.5, 0.0, 0.0706], ["N", 0.6667, 0.3333, 0.0706], ["N", 0.8333, 0.6667, 0.0706], ["N", 0.8333, 0.1667, 0.0706], ["Ga", 0.0, 0.5, 0.1133], ["Ga", 0.1667, 0.8333, 0.1133], ["Ga", 0.0, 0.0, 0.1133], ["Ga", 0.1667, 0.3333, 0.1133], ["Ga", 0.3333, 0.6667, 0.1133], ["Ga", 0.3333, 0.1667, 0.1133], ["Ga", 0.5, 0.5, 0.1133], ["Ga", 0.6667, 0.8333, 0.1133], ["Ga", 0.5, 0.0, 0.1133], ["Ga", 0.6667, 0.3333, 0.1133], ["Ga", 0.8333, 0.6667, 0.1133], ["Ga", 0.8333, 0.1667, 0.1133], ["N", 0.1667, 0.6667, 0.1273], ["N", 0.3333, 1.0, 0.1273], ["N", 0.1667, 0.1667, 0.1273], ["N", 0.3333, 0.5, 0.1273], ["N", 0.5, 0.8333, 0.1273], ["N", 0.5, 0.3333, 0.1273], ["N", 0.6667, 0.6667, 0.1273], ["N", 0.8333, 1.0, 0.1273], ["N", 0.6667, 0.1667, 0.1273], ["N", 0.8333, 0.5, 0.1273], ["N", 0.0, 0.8333, 0.1273], ["N", 1.0, 0.3333, 0.1273], ["Ga", 0.1667, 0.6667, 0.17], ["Ga", 0.3333, 1.0, 0.17], ["Ga", 0.1667, 0.1667, 0.17], ["Ga", 0.3333, 0.5, 0.17], ["Ga", 0.5, 0.8333, 0.17], ["Ga", 0.5, 0.3333, 0.17], ["Ga", 0.6667, 0.6667, 0.17], ["Ga", 0.8333, 1.0, 0.17], ["Ga", 0.6667, 0.1667, 0.17], ["Ga", 0.8333, 0.5, 0.17], ["Ga", 0.0, 0.8333, 0.17], ["Ga", 1.0, 0.3333, 0.17], ["N", 0.0, 0.5, 0.184], ["N", 0.1667, 0.8333, 0.184], ["N", 0.0, 0.0, 0.184], ["N", 0.1667, 0.3333, 0.184], ["N", 0.3333, 0.6667, 0.184], ["N", 0.3333, 0.1667, 0.184], ["N", 0.5, 0.5, 0.184], ["N", 0.6667, 0.8333, 0.184], ["N", 0.5, 0.0, 0.184], ["N", 0.6667, 0.3333, 0.184], ["N", 0.8333, 0.6667, 0.184], ["N", 0.8333, 0.1667, 0.184], ["Ga", 0.0, 0.5, 0.2266], ["Ga", 0.1667, 0.8333, 0.2266], ["Ga", 0.0, 0.0, 0.2266], ["Ga", 0.1667, 0.3333, 0.2266], ["Ga", 0.3333, 0.6667, 0.2266], ["Ga", 0.3333, 0.1667, 0.2266], ["Ga", 0.5, 0.5, 0.2266], ["Ga", 0.6667, 0.8333, 0.2266], ["Ga", 0.5, 0.0, 0.2266], ["Ga", 0.6667, 0.3333, 0.2266], ["Ga", 0.8333, 0.6667, 0.2266], ["Ga", 0.8333, 0.1667, 0.2266], ["N", 0.1667, 0.6667, 0.2406], ["N", 0.3333, 1.0, 0.2406], ["N", 0.1667, 0.1667, 0.2406], ["N", 0.3333, 0.5, 0.2406], ["N", 0.5, 0.8333, 0.2406], ["N", 0.5, 0.3333, 0.2406], ["N", 0.6667, 0.6667, 0.2406], ["N", 0.8333, 1.0, 0.2406], ["N", 0.6667, 0.1667, 0.2406], ["N", 0.8333, 0.5, 0.2406], ["N", 0.0, 0.8333, 0.2406], ["N", 1.0, 0.3333, 0.2406], ["H", 0.3333, 1.0, 0.2629], ["H", 0.1667, 0.1667, 0.2629], ["H", 0.3333, 0.5, 0.2629], ["H", 0.5, 0.8333, 0.2629], ["H", 0.6667, 0.6667, 0.2629], ["H", 0.6667, 0.1667, 0.2629], ["H", 0.8333, 0.5, 0.2629], ["H", 0.0, 0.8333, 0.2629], ["H", 1.0, 0.3333, 0.2629], ["O", 0.5823, 0.3035, 0.8449], ["Zr", 0.4847, 0.817, 0.6753], ["O", 0.8571, 0.4655, 0.7555], ["O", 0.4525, 0.0866, 0.8924], ["O", 0.9713, 0.4563, 0.9579], ["Al", 0.8253, 0.7512, 0.8435], ["O", 0.683, 0.3159, 0.9583], ["Al", 0.8399, 0.3005, 0.9423], ["O", 0.5755, 0.9839, 0.8132], ["O", 0.5456, 0.6121, 0.9083], ["Al", 0.1406, 0.9921, 0.6682], ["O", 0.0885, 0.4008, 0.8588], ["O", 0.1977, 0.8486, 0.9633], ["O", 0.1048, 0.3642, 0.707], ["Al", 0.7306, 0.9866, 0.726], ["Al", 0.5931, 0.9602, 0.7766], ["Al", 0.6883, 0.7421, 0.7809], ["O", 0.3389, 0.1465, 0.9533], ["O", 0.3755, 0.084, 0.8325], ["Al", 0.5076, 0.1403, 0.7473], ["O", 0.3212, 0.6731, 0.9596], ["O", 0.7165, 0.6373, 0.7545], ["Zr", 0.4904, 0.2765, 0.8047], ["Zr", 0.027, 0.6852, 0.89], ["O", 0.6884, 0.8832, 0.7598], ["O", 0.5958, 0.771, 0.6492], ["Al", 0.9951, 0.4872, 0.7789], ["Zr", 0.3249, 0.6721, 0.7423], ["Al", 0.3376, 0.8334, 0.9444], ["O", 0.5641, 0.3164, 0.7566], ["Zr", 0.9906, 0.1574, 0.6805], ["O", 0.1851, 0.3455, 0.9572], ["Zr", 0.5267, 0.2209, 0.9262], ["O", 0.6896, 0.5832, 0.8567], ["Al", 0.9966, 0.1819, 0.7609], ["O", 0.1582, 0.2982, 0.6535], ["O", 0.9826, 0.3299, 0.7663], ["O", 0.6748, 0.2993, 0.6503], ["O", 0.2973, 0.7644, 0.7043], ["O", 0.3739, 0.3782, 0.7033], ["O", 0.425, 0.0838, 0.7811], ["O", 0.3242, 0.5024, 0.7516], ["O", 0.6367, 0.9991, 0.6959], ["O", 0.8388, 0.1586, 0.6535], ["O", 0.4037, 0.4811, 0.8568], ["O", 0.3575, 0.0669, 0.725], ["Zr", 0.1493, 0.9711, 0.9366], ["Zr", 0.7873, 0.4552, 0.8437], ["Al", 0.9307, 0.3335, 0.8778], ["O", 0.1542, 0.126, 0.6952], ["O", 0.9969, 0.5237, 0.652], ["O", 0.4811, 0.6708, 0.7041], ["Zr", 0.9419, 0.3866, 0.724], ["O", 0.9979, 0.005, 0.6521], ["Al", 0.4275, 0.8043, 0.8184], ["O", 0.178, 0.6954, 0.8652], ["O", 0.6954, 0.1788, 0.917], ["O", 0.99, 0.5209, 0.8153], ["O", 0.0738, 0.8656, 0.6996], ["O", 0.7777, 0.2921, 0.6976], ["O", 0.5537, 0.6894, 0.8062], ["O", 0.959, 0.5754, 0.7031], ["Al", 0.5428, 0.4993, 0.8802], ["Al", 0.4146, 0.5314, 0.8192], ["O", 0.9005, 0.4787, 0.886], ["O", 0.8041, 0.8906, 0.7052], ["Zr", 0.6952, 0.713, 0.9395], ["O", 0.96, 0.2815, 0.9128], ["O", 0.8323, 0.6467, 0.6502], ["O", 0.9416, 0.0624, 0.7877], ["O", 0.0728, 0.092, 0.9107], ["Al", 0.2467, 0.3632, 0.7284], ["O", 0.1548, 0.9776, 0.7856], ["Zr", 0.5426, 0.0949, 0.855], ["O", 0.4903, 0.9868, 0.9609], ["Zr", 0.8533, 0.7548, 0.7162], ["O", 0.472, 0.8561, 0.9164], ["O", 0.5101, 0.5464, 0.9612], ["O", 0.2537, 0.3675, 0.905], ["Zr", 0.3536, 0.5324, 0.9346], ["O", 0.5511, 0.3757, 0.9029], ["O", 0.6311, 0.0796, 0.7482], ["Al", 0.7107, 0.4781, 0.7644], ["O", 0.8821, 0.9094, 0.8597], ["O", 0.3953, 0.3804, 0.8026], ["O", 0.1253, 0.591, 0.753], ["O", 0.027, 0.9808, 0.9637], ["O", 0.2992, 0.7005, 0.6506], ["Al", 0.251, 0.4635, 0.8743], ["O", 0.4266, 0.8065, 0.7737], ["Al", 0.9247, 0.9463, 0.8953], ["Zr", 0.1714, 0.0269, 0.7352], ["O", 0.8172, 0.1466, 0.9619], ["O", 0.9772, 0.8246, 0.9089], ["O", 0.816, 0.6654, 0.9606], ["O", 0.305, 0.6085, 0.8231], ["O", 0.4491, 0.8687, 0.8569], ["O", 0.161, 0.8589, 0.6493], ["O", 0.8995, 0.1425, 0.7252], ["O", 0.2281, 0.8213, 0.912], ["Al", 0.6799, 0.147, 0.6704], ["O", 0.7778, 0.2581, 0.8549], ["O", 0.9437, 0.6886, 0.8511], ["O", 0.3018, 0.6094, 0.8978], ["O", 0.1611, 0.2039, 0.7483], ["O", 0.5299, 0.0089, 0.6506], ["O", 0.8357, 0.7858, 0.8048], ["Al", 0.3084, 0.294, 0.6691], ["O", 0.6854, 0.5589, 0.6982], ["O", 0.7724, 0.906, 0.9151], ["O", 0.9662, 0.8752, 0.7497], ["O", 0.301, 0.1452, 0.6519], ["O", 0.254, 0.7993, 0.8122], ["O", 0.6517, 0.8373, 0.964], ["Al", 0.5186, 0.5418, 0.6905], ["Zr", 0.1361, 0.7035, 0.6767], ["Al", 0.0987, 0.2532, 0.9239], ["O", 0.4625, 0.4559, 0.6542], ["Al", 0.978, 0.9296, 0.7876], ["O", 0.7037, 0.4532, 0.8025], ["Zr", 0.7969, 0.4823, 0.6729], ["Al", 0.158, 0.631, 0.8301], ["Zr", 0.6597, 0.9907, 0.9341], ["Al", 0.3419, 0.7826, 0.8873], ["Al", 0.287, 0.9659, 0.804]]}, "structure_after_r2scan": {"lattice_angstrom": [[9.567, 5.524, 0.0], [-9.567, 5.524, 0.0], [0.0, 0.0, 45.836]], "sites_fractional": [["Ga", 0.9997, 0.5025, 0.612], ["Ga", 0.1675, 0.8362, 0.6095], ["Ga", 0.9975, 0.9978, 0.6105], ["Ga", 0.1637, 0.3303, 0.6138], ["Ga", 0.3299, 0.67, 0.612], ["Ga", 0.3322, 0.1647, 0.6117], ["Ga", 0.4983, 0.4992, 0.6143], ["Ga", 0.6605, 0.8273, 0.6119], ["Ga", 0.503, 0.0014, 0.6118], ["Ga", 0.6657, 0.3286, 0.6105], ["Ga", 0.8338, 0.6664, 0.6106], ["Ga", 0.834, 0.1655, 0.6114], ["N", 0.164, 0.6678, 0.5971], ["N", 0.3368, 0.0022, 0.5977], ["N", 0.1655, 0.1663, 0.5978], ["N", 0.3306, 0.5, 0.6001], ["N", 0.4971, 0.8329, 0.5973], ["N", 0.4988, 0.3327, 0.5989], ["N", 0.6635, 0.6618, 0.5982], ["N", 0.8297, 0.9963, 0.5984], ["N", 0.6693, 0.1654, 0.597], ["N", 0.8316, 0.497, 0.5973], ["N", 0.9995, 0.8339, 0.597], ["N", 0.0009, 0.3344, 0.5991], ["Ga", 0.1665, 0.6666, 0.555], ["Ga", 0.3346, 0.0008, 0.5552], ["Ga", 0.1668, 0.1672, 0.5555], ["Ga", 0.333, 0.5, 0.5565], ["Ga", 0.4995, 0.8334, 0.5554], ["Ga", 0.4999, 0.3338, 0.5559], ["Ga", 0.6657, 0.6655, 0.5557], ["Ga", 0.8324, 0.9992, 0.5555], ["Ga", 0.667, 0.1663, 0.555], ["Ga", 0.8334, 0.4995, 0.5552], ["Ga", 0.9997, 0.8333, 0.5548], ["Ga", 0.0007, 0.3338, 0.5559], ["N", 0.0, 0.5, 0.5415], ["N", 0.1667, 0.8333, 0.5415], ["N", 0.0, 0.0, 0.5415], ["N", 0.1667, 0.3333, 0.5415], ["N", 0.3333, 0.6667, 0.5415], ["N", 0.3333, 0.1667, 0.5415], ["N", 0.5, 0.5, 0.5415], ["N", 0.6667, 0.8333, 0.5415], ["N", 0.5, 0.0, 0.5415], ["N", 0.6667, 0.3333, 0.5415], ["N", 0.8333, 0.6667, 0.5415], ["N", 0.8333, 0.1667, 0.5415], ["Ga", 0.0, 0.5, 0.4988], ["Ga", 0.1667, 0.8333, 0.4988], ["Ga", 0.0, 0.0, 0.4988], ["Ga", 0.1667, 0.3333, 0.4988], ["Ga", 0.3333, 0.6667, 0.4988], ["Ga", 0.3333, 0.1667, 0.4988], ["Ga", 0.5, 0.5, 0.4988], ["Ga", 0.6667, 0.8333, 0.4988], ["Ga", 0.5, 0.0, 0.4988], ["Ga", 0.6667, 0.3333, 0.4988], ["Ga", 0.8333, 0.6667, 0.4988], ["Ga", 0.8333, 0.1667, 0.4988], ["N", 0.1667, 0.6667, 0.4848], ["N", 0.3333, 1.0, 0.4848], ["N", 0.1667, 0.1667, 0.4848], ["N", 0.3333, 0.5, 0.4848], ["N", 0.5, 0.8333, 0.4848], ["N", 0.5, 0.3333, 0.4848], ["N", 0.6667, 0.6667, 0.4848], ["N", 0.8333, 1.0, 0.4848], ["N", 0.6667, 0.1667, 0.4848], ["N", 0.8333, 0.5, 0.4848], ["N", 0.0, 0.8333, 0.4848], ["N", 1.0, 0.3333, 0.4848], ["Ga", 0.1667, 0.6667, 0.4421], ["Ga", 0.3333, 1.0, 0.4421], ["Ga", 0.1667, 0.1667, 0.4421], ["Ga", 0.3333, 0.5, 0.4421], ["Ga", 0.5, 0.8333, 0.4421], ["Ga", 0.5, 0.3333, 0.4421], ["Ga", 0.6667, 0.6667, 0.4421], ["Ga", 0.8333, 1.0, 0.4421], ["Ga", 0.6667, 0.1667, 0.4421], ["Ga", 0.8333, 0.5, 0.4421], ["Ga", 0.0, 0.8333, 0.4421], ["Ga", 1.0, 0.3333, 0.4421], ["N", 0.0, 0.5, 0.4282], ["N", 0.1667, 0.8333, 0.4282], ["N", 0.0, 0.0, 0.4282], ["N", 0.1667, 0.3333, 0.4282], ["N", 0.3333, 0.6667, 0.4282], ["N", 0.3333, 0.1667, 0.4282], ["N", 0.5, 0.5, 0.4282], ["N", 0.6667, 0.8333, 0.4282], ["N", 0.5, 0.0, 0.4282], ["N", 0.6667, 0.3333, 0.4282], ["N", 0.8333, 0.6667, 0.4282], ["N", 0.8333, 0.1667, 0.4282], ["Ga", 0.0, 0.5, 0.3855], ["Ga", 0.1667, 0.8333, 0.3855], ["Ga", 0.0, 0.0, 0.3855], ["Ga", 0.1667, 0.3333, 0.3855], ["Ga", 0.3333, 0.6667, 0.3855], ["Ga", 0.3333, 0.1667, 0.3855], ["Ga", 0.5, 0.5, 0.3855], ["Ga", 0.6667, 0.8333, 0.3855], ["Ga", 0.5, 0.0, 0.3855], ["Ga", 0.6667, 0.3333, 0.3855], ["Ga", 0.8333, 0.6667, 0.3855], ["Ga", 0.8333, 0.1667, 0.3855], ["N", 0.1667, 0.6667, 0.3715], ["N", 0.3333, 1.0, 0.3715], ["N", 0.1667, 0.1667, 0.3715], ["N", 0.3333, 0.5, 0.3715], ["N", 0.5, 0.8333, 0.3715], ["N", 0.5, 0.3333, 0.3715], ["N", 0.6667, 0.6667, 0.3715], ["N", 0.8333, 1.0, 0.3715], ["N", 0.6667, 0.1667, 0.3715], ["N", 0.8333, 0.5, 0.3715], ["N", 0.0, 0.8333, 0.3715], ["N", 1.0, 0.3333, 0.3715], ["H", 0.3333, 1.0, 0.3493], ["H", 0.1667, 0.1667, 0.3493], ["H", 0.3333, 0.5, 0.3493], ["H", 0.5, 0.8333, 0.3493], ["H", 0.6667, 0.6667, 0.3493], ["H", 0.6667, 0.1667, 0.3493], ["H", 0.8333, 0.5, 0.3493], ["H", 0.0, 0.8333, 0.3493], ["H", 1.0, 0.3333, 0.3493], ["Ga", 0.9974, 0.4965, 0.997], ["Ga", 0.1685, 0.8343, 0.0024], ["Ga", 0.0028, 0.9984, 0.0025], ["Ga", 0.1678, 0.3351, 0.9981], ["Ga", 0.3317, 0.6685, 0.0008], ["Ga", 0.3365, 0.1673, 0.9966], ["Ga", 0.5036, 0.5069, 0.0005], ["Ga", 0.6651, 0.8348, 0.004], ["Ga", 0.5017, 0.0038, 0.0014], ["Ga", 0.6723, 0.3356, 0.9985], ["Ga", 0.8353, 0.6668, 0.0004], ["Ga", 0.8349, 0.1655, 0.0019], ["N", 0.1628, 0.663, 0.0138], ["N", 0.3359, 0.0059, 0.0145], ["N", 0.173, 0.1711, 0.0127], ["N", 0.3331, 0.5015, 0.0135], ["N", 0.4969, 0.8343, 0.0153], ["N", 0.5019, 0.3354, 0.0113], ["N", 0.6692, 0.6689, 0.0154], ["N", 0.8366, 0.0001, 0.0152], ["N", 0.6685, 0.1687, 0.0147], ["N", 0.8345, 0.5003, 0.0137], ["N", 0.001, 0.8309, 0.0154], ["N", 0.0031, 0.3332, 0.0137], ["Ga", 0.1651, 0.665, 0.0563], ["Ga", 0.3339, 0.0018, 0.0567], ["Ga", 0.1689, 0.1686, 0.0558], ["Ga", 0.3328, 0.4999, 0.0562], ["Ga", 0.4988, 0.8334, 0.0574], ["Ga", 0.5002, 0.3329, 0.0553], ["Ga", 0.6673, 0.6664, 0.0572], ["Ga", 0.8343, 0.0006, 0.0574], ["Ga", 0.6668, 0.1673, 0.0568], ["Ga", 0.8339, 0.4998, 0.056], ["Ga", 0.9996, 0.8322, 0.0573], ["Ga", 0.0013, 0.3343, 0.0561], ["N", 0.0, 0.5, 0.0706], ["N", 0.1667, 0.8333, 0.0706], ["N", 0.0, 0.0, 0.0706], ["N", 0.1667, 0.3333, 0.0706], ["N", 0.3333, 0.6667, 0.0706], ["N", 0.3333, 0.1667, 0.0706], ["N", 0.5, 0.5, 0.0706], ["N", 0.6667, 0.8333, 0.0706], ["N", 0.5, 0.0, 0.0706], ["N", 0.6667, 0.3333, 0.0706], ["N", 0.8333, 0.6667, 0.0706], ["N", 0.8333, 0.1667, 0.0706], ["Ga", 0.0, 0.5, 0.1133], ["Ga", 0.1667, 0.8333, 0.1133], ["Ga", 0.0, 0.0, 0.1133], ["Ga", 0.1667, 0.3333, 0.1133], ["Ga", 0.3333, 0.6667, 0.1133], ["Ga", 0.3333, 0.1667, 0.1133], ["Ga", 0.5, 0.5, 0.1133], ["Ga", 0.6667, 0.8333, 0.1133], ["Ga", 0.5, 0.0, 0.1133], ["Ga", 0.6667, 0.3333, 0.1133], ["Ga", 0.8333, 0.6667, 0.1133], ["Ga", 0.8333, 0.1667, 0.1133], ["N", 0.1667, 0.6667, 0.1273], ["N", 0.3333, 1.0, 0.1273], ["N", 0.1667, 0.1667, 0.1273], ["N", 0.3333, 0.5, 0.1273], ["N", 0.5, 0.8333, 0.1273], ["N", 0.5, 0.3333, 0.1273], ["N", 0.6667, 0.6667, 0.1273], ["N", 0.8333, 1.0, 0.1273], ["N", 0.6667, 0.1667, 0.1273], ["N", 0.8333, 0.5, 0.1273], ["N", 0.0, 0.8333, 0.1273], ["N", 1.0, 0.3333, 0.1273], ["Ga", 0.1667, 0.6667, 0.17], ["Ga", 0.3333, 1.0, 0.17], ["Ga", 0.1667, 0.1667, 0.17], ["Ga", 0.3333, 0.5, 0.17], ["Ga", 0.5, 0.8333, 0.17], ["Ga", 0.5, 0.3333, 0.17], ["Ga", 0.6667, 0.6667, 0.17], ["Ga", 0.8333, 1.0, 0.17], ["Ga", 0.6667, 0.1667, 0.17], ["Ga", 0.8333, 0.5, 0.17], ["Ga", 0.0, 0.8333, 0.17], ["Ga", 1.0, 0.3333, 0.17], ["N", 0.0, 0.5, 0.184], ["N", 0.1667, 0.8333, 0.184], ["N", 0.0, 0.0, 0.184], ["N", 0.1667, 0.3333, 0.184], ["N", 0.3333, 0.6667, 0.184], ["N", 0.3333, 0.1667, 0.184], ["N", 0.5, 0.5, 0.184], ["N", 0.6667, 0.8333, 0.184], ["N", 0.5, 0.0, 0.184], ["N", 0.6667, 0.3333, 0.184], ["N", 0.8333, 0.6667, 0.184], ["N", 0.8333, 0.1667, 0.184], ["Ga", 0.0, 0.5, 0.2266], ["Ga", 0.1667, 0.8333, 0.2266], ["Ga", 0.0, 0.0, 0.2266], ["Ga", 0.1667, 0.3333, 0.2266], ["Ga", 0.3333, 0.6667, 0.2266], ["Ga", 0.3333, 0.1667, 0.2266], ["Ga", 0.5, 0.5, 0.2266], ["Ga", 0.6667, 0.8333, 0.2266], ["Ga", 0.5, 0.0, 0.2266], ["Ga", 0.6667, 0.3333, 0.2266], ["Ga", 0.8333, 0.6667, 0.2266], ["Ga", 0.8333, 0.1667, 0.2266], ["N", 0.1667, 0.6667, 0.2406], ["N", 0.3333, 1.0, 0.2406], ["N", 0.1667, 0.1667, 0.2406], ["N", 0.3333, 0.5, 0.2406], ["N", 0.5, 0.8333, 0.2406], ["N", 0.5, 0.3333, 0.2406], ["N", 0.6667, 0.6667, 0.2406], ["N", 0.8333, 1.0, 0.2406], ["N", 0.6667, 0.1667, 0.2406], ["N", 0.8333, 0.5, 0.2406], ["N", 0.0, 0.8333, 0.2406], ["N", 1.0, 0.3333, 0.2406], ["H", 0.3333, 1.0, 0.2629], ["H", 0.1667, 0.1667, 0.2629], ["H", 0.3333, 0.5, 0.2629], ["H", 0.5, 0.8333, 0.2629], ["H", 0.6667, 0.6667, 0.2629], ["H", 0.6667, 0.1667, 0.2629], ["H", 0.8333, 0.5, 0.2629], ["H", 0.0, 0.8333, 0.2629], ["H", 1.0, 0.3333, 0.2629], ["O", 0.5983, 0.3248, 0.8449], ["Zr", 0.5004, 0.8291, 0.676], ["O", 0.8759, 0.4886, 0.7551], ["O", 0.4611, 0.1008, 0.8916], ["O", 0.973, 0.4608, 0.9585], ["Al", 0.8378, 0.7677, 0.8429], ["O", 0.6848, 0.3195, 0.9586], ["Al", 0.8438, 0.3064, 0.9424], ["O", 0.5951, 0.0056, 0.8134], ["O", 0.5514, 0.621, 0.9081], ["Al", 0.153, 0.9983, 0.6684], ["O", 0.0979, 0.404, 0.8591], ["O", 0.2023, 0.8553, 0.963], ["O", 0.1478, 0.4361, 0.7126], ["Al", 0.7489, 0.0211, 0.7274], ["Al", 0.6107, 0.9847, 0.7768], ["Al", 0.7057, 0.7663, 0.7807], ["O", 0.3455, 0.1545, 0.9533], ["O", 0.3941, 0.1067, 0.8313], ["Al", 0.528, 0.1656, 0.7463], ["O", 0.3256, 0.6799, 0.9597], ["O", 0.7362, 0.6626, 0.7542], ["Zr", 0.5103, 0.2984, 0.8043], ["Zr", 0.0416, 0.7013, 0.8888], ["O", 0.7111, 0.9113, 0.7597], ["O", 0.6164, 0.7897, 0.6501], ["Al", 0.0076, 0.5063, 0.7797], ["Zr", 0.3353, 0.6888, 0.7437], ["Al", 0.3433, 0.8406, 0.9442], ["O", 0.5844, 0.3405, 0.7557], ["Zr", 0.9749, 0.1282, 0.6794], ["O", 0.1904, 0.3532, 0.9572], ["Zr", 0.5333, 0.2322, 0.9258], ["O", 0.7035, 0.6001, 0.8568], ["Al", 0.0192, 0.2079, 0.7613], ["O", 0.1529, 0.2959, 0.6545], ["O", 0.9978, 0.3513, 0.7668], ["O", 0.6839, 0.3107, 0.6507], ["O", 0.3142, 0.7793, 0.7045], ["O", 0.3836, 0.3925, 0.7037], ["O", 0.4486, 0.1055, 0.78], ["O", 0.3567, 0.5321, 0.7549], ["O", 0.6536, 0.0155, 0.6962], ["O", 0.8429, 0.161, 0.6528], ["O", 0.416, 0.4977, 0.8562], ["O", 0.3763, 0.0924, 0.7244], ["Zr", 0.1558, 0.9802, 0.9367], ["Zr", 0.8032, 0.4733, 0.8436], ["Al", 0.942, 0.3457, 0.8777], ["O", 0.1608, 0.1365, 0.6946], ["O", 0.0055, 0.5306, 0.6519], ["O", 0.5017, 0.6853, 0.7038], ["Zr", 0.9597, 0.4052, 0.7241], ["O", 0.0031, 0.9973, 0.6514], ["Al", 0.448, 0.8255, 0.8186], ["O", 0.1931, 0.7113, 0.8641], ["O", 0.7001, 0.1859, 0.9168], ["O", 0.0054, 0.5394, 0.8161], ["O", 0.0868, 0.8803, 0.7006], ["O", 0.7924, 0.3065, 0.6972], ["O", 0.5728, 0.7126, 0.8067], ["O", 0.9743, 0.5907, 0.7032], ["Al", 0.5539, 0.5125, 0.8795], ["Al", 0.4299, 0.5519, 0.8185], ["O", 0.916, 0.4947, 0.8853], ["O", 0.8393, 0.931, 0.7029], ["Zr", 0.7008, 0.7199, 0.9393], ["O", 0.9659, 0.2912, 0.913], ["O", 0.8412, 0.6541, 0.6498], ["O", 0.9679, 0.0903, 0.7883], ["O", 0.0796, 0.102, 0.9111], ["Al", 0.2723, 0.398, 0.7304], ["O", 0.1744, 0.9991, 0.784], ["Zr", 0.5587, 0.1138, 0.855], ["O", 0.4951, 0.9915, 0.9611], ["Zr", 0.8703, 0.779, 0.7159], ["O", 0.4789, 0.8629, 0.9165], ["O", 0.5142, 0.5533, 0.9612], ["O", 0.2624, 0.377, 0.9049], ["Zr", 0.3597, 0.5417, 0.9343], ["O", 0.5641, 0.3903, 0.9027], ["O", 0.6546, 0.1061, 0.7481], ["Al", 0.7297, 0.5021, 0.7638], ["O", 0.891, 0.9229, 0.8597], ["O", 0.4143, 0.4008, 0.8026], ["O", 0.1483, 0.6255, 0.7586], ["O", 0.0324, 0.9868, 0.9638], ["O", 0.3135, 0.7061, 0.6511], ["Al", 0.2609, 0.473, 0.8738], ["O", 0.4477, 0.8314, 0.7731], ["Al", 0.9325, 0.9568, 0.8954], ["Zr", 0.1897, 0.0504, 0.7351], ["O", 0.8199, 0.1523, 0.962], ["O", 0.9872, 0.8356, 0.9084], ["O", 0.82, 0.6722, 0.9608], ["O", 0.3216, 0.6301, 0.8222], ["O", 0.4659, 0.886, 0.8571], ["O", 0.171, 0.8627, 0.65], ["O", 0.9238, 0.1722, 0.7247], ["O", 0.238, 0.8318, 0.9115], ["Al", 0.6905, 0.1608, 0.6704], ["O", 0.7885, 0.2724, 0.8551], ["O", 0.9565, 0.7056, 0.8502], ["O", 0.3095, 0.619, 0.8972], ["O", 0.1812, 0.2312, 0.7475], ["O", 0.5379, 0.0189, 0.6513], ["O", 0.8542, 0.8088, 0.8042], ["Al", 0.3061, 0.2993, 0.6705], ["O", 0.7013, 0.5776, 0.6983], ["O", 0.7802, 0.9144, 0.9154], ["O", 0.9797, 0.9021, 0.7491], ["O", 0.3069, 0.1535, 0.6523], ["O", 0.276, 0.8256, 0.8119], ["O", 0.6567, 0.8433, 0.9639], ["Al", 0.5309, 0.5521, 0.6899], ["Zr", 0.1524, 0.7075, 0.6767], ["Al", 0.106, 0.2639, 0.9236], ["O", 0.4652, 0.4617, 0.6544], ["Al", 0.9973, 0.9535, 0.7874], ["O", 0.7223, 0.4754, 0.802], ["Zr", 0.8096, 0.4942, 0.6734], ["Al", 0.1769, 0.6575, 0.8282], ["Zr", 0.6657, 0.9978, 0.934], ["Al", 0.354, 0.7941, 0.8867], ["Al", 0.3085, 0.99, 0.8026]]}, "definitions": "The barrier for holes is the channel's valence edge less the insulator's, and that for electrons is the insulator's conduction edge less the channel's. By our own rule, the glass's valence edge passes over one filled level for every 20 anions, which in oxides usually puts it 0.2 to 0.7 eV under the highest, and with nitrogen can put it further. Its conduction edge passes over up to as many empty levels that are spread over fewer than ten atoms.", "run_times": ["r²SCAN and HSE06 on the channel's crystal (4 atoms): 11 s on 16 vCPUs (Intel Xeon).", "melt, quench and vibrations of the glass with PET-MAD, 6 runs (108 atoms): 985 to 3,198 s each on 4 vCPUs (AMD EPYC, Intel Xeon).", "r²SCAN relaxation of the glass in the DFT code, 6 runs (108 atoms): 69 to 282 s each on 16 vCPUs (AMD EPYC, Intel Xeon).", "levels of the glass in the DFT code, once with HSE06 and twice with dielectric-dependent PBE0, 6 runs (108 atoms): 236 to 320 s each on 16 vCPUs (AMD EPYC).", "melt and quench of the insulator on the channel with PET-MAD, 10 runs (293 atoms): 756 to 1,630 s each on 16 vCPUs (AMD EPYC, Intel Xeon).", "r²SCAN relaxation of the stack in the DFT code, 10 runs (383 atoms): 380 to 723 s each on 16 vCPUs (AMD EPYC, Intel Xeon)."]}